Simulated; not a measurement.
{"formula": "Sr3P2", "space_group": "I-42d", "property": "spin–orbit splittings at the band edges", "method": {"name": "r²SCAN with spin–orbit coupling", "program": "dft", "known_error": "In our tests on 11 semiconductors with no atom heavier than tellurium, r²SCAN's split-off energies were typically 5% under the measured ones (in Carrier and Wei, arXiv:cond-mat/0403409), while its gaps are usually too narrow, and its spin splittings have had only one test against measurement (Sakano et al., arXiv:1205.3005)."}, "notes": ["The bands, and so the gap, were made self-consistent with spin–orbit coupling, with no atom moved."], "caution": "The crystal's structure or ground state is in some doubt; see the notes after the results.", "structure": {"cell": {"a": 9.299, "c": 27.779}, "sites": [["Sr", "16e", 0.0616, 0.1889, 0.065], ["Sr", "16e", 0.0688, 0.1913, 0.3902], ["Sr", "16e", 0.0818, 0.1624, 0.7313], ["P", "8c", 0, 0, 0.1633], ["P", "8d", 0.379, 0.25, 0.125], ["P", "16e", 0.1469, 0.2393, 0.2875]], "relaxed_in": "r²SCAN+rVV10", "starting_structure": "a calculated one from the Materials Project"}, "values": {"r²SCAN_gap_without_the_coupling_eV": 0.36, "r²SCAN_gap_with_the_coupling_eV": 0.34, "valence_top_at": "Γ", "conduction_bottom_at": "Γ", "valence_spin_splitting_meV": 0, "valence_spin_splitting_coefficient_α_eV_Å": "under 0.05", "conduction_spin_splitting_meV": 0, "conduction_spin_splitting_coefficient_α_eV_Å": "under 0.05"}, "ground_state": {"method": "r²SCAN+rVV10", "program": "dft", "energy_above_hull_meV_per_atom": 0, "magnetic_order": "none"}, "notes_on_the_results": {"notes": ["Without the coupling, neither edge is a threefold level that lies clear of the other bands, so no split-off energy is given.", "Spins at the valence edge: the band's two branches lie within 1 meV of each other. Near Γ they have no splitting that is linear in k, or one with a coefficient under 0.05 eV Å. The fit gives about 0.007, which is too small to be resolved here.", "Spins at the conduction edge: the band's two branches lie within 1 meV of each other. Near Γ they have no splitting that is linear in k, or one with a coefficient under 0.05 eV Å. The fit gives about 0.008, which is too small to be resolved here.", "The remaining notes are on the crystal's structure and ground state.", "An estimate puts this formula's other structure higher. It rests on a stored DFT result in the DFT code's r²SCAN, shifted by a fit to the scale of the DFT code's r²SCAN+rVV10. Only the shift depends on a structure that a learned potential relaxed.", "In r²SCAN+rVV10, a gap as narrow as this crystal's is often half the real one, or less."]}, "run_times": {"this_property": ["r²SCAN single point, 2 runs (40 atoms): 16 s (9 k-points) and 2.0 min (32 k-points) on 4 vCPUs.", "r²SCAN single point with band energies (40 atoms, 32 k-points, bands at 29 k-points): 32 s on 16 vCPUs (AMD EPYC).", "r²SCAN single point with band energies (40 atoms, 32 k-points, bands at 7 k-points): 4 s on one H100 GPU.", "r²SCAN+SOC single point with band energies (40 atoms, 16 k-points, with a search for the band edges over many further k-points): 4.8 min on 16 vCPUs (AMD EPYC).", "Together these used 94 vCPU-minutes and 4 s of an H100."]}}